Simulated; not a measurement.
{"formula": "Sc4PdZn2Al", "space_group": "R-3m", "property": "orbital make-up of the electronic states", "method": {"name": "r²SCAN, with Löwdin's projections of the states", "program": "our DFT code", "known_error": "In our tests on 61 crystals, our DFT code and VASP agreed within 0.05 eV on a centre and 1 point on a share nine times in ten, but another choice of orbitals often changes a share by 10 to 60% of itself, and typically moves a centre by 0.1 eV, or by 0.3 for an early metal's d and 0.7 for a metal's p."}, "notes": ["Our DFT code projects the states on free atoms' orbitals, made orthogonal by Löwdin's method, and our own script averages over energy, so counts and shares are approximate.", "A shell's centre is the mean energy of the middle 80% of its filled states, over all its element's atoms, and its marks are the means around their 10% and 90% points. Its count includes its share of the bonds, so a formally empty shell has one too.", "In our tests against measurement (in arXiv:1505.05245 and arXiv:2007.11150), r²SCAN put the d states of Zn and Cd 1.6 to 3.2 eV too high.", "Energies are from the Fermi level, and states are counted down to −12 eV, or −17 for Sc 3d, Zn 3d and Al 3p. A shell may have gaps between its marks, so its centre is a mean and needn't be a level. Weight in a distant band can pull a mark far out, and the centre too.", "Densities of states are of both spins, and are converged to about 5%, except beside narrow peaks and in dips. Those at the Fermi level are averaged over about 0.1 eV, so beside a steep edge they take in its tail.", "The rest of the states lies in shells that aren't named, such as most elements' outer s, or in no orbital, as between the atoms. Most metals' empty p shells aren't projected on, so their neighbours' counts and shares take in part of that weight.", "The d shell of Sc is wide enough to take in part of the neighbours' states, so its weight in the filled states and at the Fermi level can be too high."], "structure": {"cell": {"a": 4.721, "c": 23.043}, "sites": [["Sc", "6c", 0, 0, 0.1214], ["Sc", "6c", 0, 0, 0.3722], ["Pd", "3a", 0, 0, 0], ["Zn", "6c", 0, 0, 0.2459], ["Al", "3b", 0, 0, 0.5]], "relaxed_in": "r²SCAN", "starting_structure": "a calculated one from the Alexandria database"}, "values": {"filled_shells": {"Sc 3d": {"electrons_per_atom": 2.0, "centre_eV": -1.82, "lower_mark_eV": -4.6, "upper_mark_eV": -0.3}, "Pd 4d": {"electrons_per_atom": 9.3, "centre_eV": -3.68, "lower_mark_eV": -4.2, "upper_mark_eV": -2.9}, "Zn 3d": {"electrons_per_atom": 9.9, "centre_eV": -7.36, "lower_mark_eV": -7.4, "upper_mark_eV": -7.3}, "Al 3p": {"electrons_per_atom": 2.9, "centre_eV": -2.35, "lower_mark_eV": -5.4, "upper_mark_eV": -0.9}}, "states_at_the_fermi_level_per_eV_per_atom": 0.54, "mean_states_per_eV_per_atom_in_ranges_from_the_fermi_level": {"−1.5 to 0 eV": 0.57, "−0.3 to 0 eV": 0.56, "0 to 0.3 eV": 0.53, "0 to 1.5 eV": 0.94}, "shares_at_the_fermi_level_percent": {"Sc 3d": 69, "Al 3p": 6, "Pd 4d": 4, "Zn 3d": 1, "the rest": 21}, "states_at_the_fermi_level_per_eV_per_atom_of_its_element": {"Sc 3d": 0.74, "Pd 4d": 0.17, "Zn 3d": 0.014, "Al 3p": 0.24}}, "ground_state": {"method": "r²SCAN", "program": "our DFT code", "energy_above_hull_meV_per_atom": 8, "magnetic_order": "none"}, "notes_on_the_results": {"notes": ["Within 1.5 eV of the Fermi level the density of states, per eV and atom and averaged over about 0.1 eV, is highest (1.38) at +1.30 eV. Within 1.5 eV of the Fermi level it is lowest (0.44) at −0.80 eV."]}, "run_times": {"this_property": ["Our DFT code, r²SCAN single point with density of states (8 atoms, 9×9×9 k-mesh, 16×16×16 k-mesh for the density of states): 21 s on 16 vCPUs (AMD EPYC)."]}}